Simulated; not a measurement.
{"formula": "CoAg2Zn5", "space_group": "I4/mmm", "property": "relaxed structure and formation energy", "method": {"name": "r²SCAN", "program": "dft", "known_error": "On magnetic metals in our tests, it missed measured formation enthalpies by 0.08 eV per atom and volumes by 2% on average. Its competing phases and elements may have used any of our builds. Put on one zero, their energies agreed within 0.13 meV per atom in nine of ten, but about one magnetic run in fifty ended in another state."}, "notes": ["The hull is built from a list of measured and predicted phases of these elements, in the same method. Most of those were relaxed by a learned potential and then loosely by DFT, which in a few left the potential's cell as it was.", "In our tests the cohesive energies of 22 transition metals missed by 0.4 eV per atom on average, and a compound carries its elements' errors in proportion.", "The states at the Fermi level are averaged over about 0.1 eV.", "A label such as Zn1 counts that element's sites, in the structure's order.", "The formation energy is relative to ferromagnetic fcc Co (lower in r²SCAN than its usual form), fcc Ag and hcp Zn.", "Our list of phases has no other structure of this formula, so none was compared.", "r²SCAN puts the magnetic metals Cr, Fe and Co too low in energy beside many of their compounds, so one that has been made can seem unstable, most of all where that element is among its competing phases. In our tests, the formation energies of CoSb, Co₂P, Zr₂Co, HfCo₂, FeGe, FeSi and Cr₃Si lay about 0.1 to 0.2 eV per atom above measured ones, but those of Pt's alloys with Cr or Fe (CrPt₃, FePt, FePt₃ and Fe₃Pt) lay about as far below.", "r²SCAN can give a metal moments that are too large, or that the real one lacks, and can choose the wrong order."], "values": {"formation_energy_eV_per_atom": -0.022, "energy_above_hull_meV_per_atom": 36, "cohesive_energy_eV_per_atom": 2.25, "band_gap_eV": 0.0, "states_at_fermi_level_per_eV_per_atom": 0.21, "unenhanced_sommerfeld_coefficient_mJ_per_K2_per_mol_of_atoms": 0.5, "density_g_per_cm3": 8.79, "volume_Å3_per_atom": 14.21, "magnetic_order": "antiferromagnetic", "kind_of_order_is_decided_in_this_method": true, "net_moment_μB_per_formula_unit": 0.0, "dimensions_of_bonding": 3, "is_polar": false, "nearest_neighbours_Å": {"Co–Zn": 2.57, "Zn–Zn": 2.57, "Ag–Zn": 2.7}, "neighbours": {"Co": "12 Zn (8 at 2.57 and 4 at 2.85 Å) [distorted cuboctahedron]", "Ag": "8 Zn (4 at 2.70 and 4 at 2.85 Å) and 4 Ag at 2.86 Å [cuboctahedron]", "Zn1": "8 Zn at 2.57 Å and 4 Co at 2.85 Å [distorted cuboctahedron]", "Zn2": "2 Co at 2.57 Å, 6 Zn (2 at 2.57 and 4 at 2.85 Å) and 4 Ag (2 at 2.70 and 2 at 2.85 Å)"}, "shortest_distances_of_other_pairs_Å": {"Co–Ag": 3.39}, "lowest_mixture_of_other_formulas": [{"formula": "Ag6Zn7", "space_group": "R-3m", "share_of_atoms": 0.542, "formation_energy_eV_per_atom": -0.052, "structure_is_from": "Alexandria"}, {"formula": "Co2Zn11", "space_group": "I-43m", "share_of_atoms": 0.237, "formation_energy_eV_per_atom": -0.065, "structure_is_from": "the Materials Project"}, {"formula": "Co2Zn3", "space_group": "P4_132", "share_of_atoms": 0.221, "formation_energy_eV_per_atom": -0.069, "structure_is_from": "our own calculations"}], "energy_above_that_mixture_meV_per_atom": 36}, "structure": {"cell": {"a": 4.03, "c": 13.992}, "sites": [["Co", "2a", 0, 0, 0], ["Ag", "4e", 0, 0, 0.2423], ["Zn", "2b", 0, 0, 0.5], ["Zn", "8g", 0, 0.5, 0.1135]], "relaxed_in": "r²SCAN", "before_relaxation": {"source": "a guess, made by putting other elements into a known structure and scaling its cell", "space_group": "I4/mmm", "cell": {"a": 3.947, "c": 14.898}, "sites": [["Co", "2a", 0, 0, 0], ["Ag", "4e", 0, 0, 0.2467], ["Zn", "2b", 0, 0, 0.5], ["Zn", "8g", 0, 0.5, 0.13]]}}, "notes_on_the_results": {"notes": ["DFT reaches this structure both by itself and after a learned potential has taken the relaxation's first steps. No distortion of lower symmetry was looked for, except any that an order of spins or orbitals brings, so the crystal may be unstable against one."]}, "run_times": {"relaxation_and_ground_state": ["The learned potential PET-OMat, first guess at the structure, which DFT may not use (8 atoms): 10 s on 4 vCPUs (AMD EPYC).", "r²SCAN single point, 8 runs: from 7 s (8 atoms, 72 k-points, spin-polarised) to 31 s (8 atoms, 800 k-points, spin-polarised) on 4 vCPUs, summing to 2.2 min.", "r²SCAN single point, 4 runs (16 atoms, spin-polarised): from 12 s (200 k-points, light settings) to 29 s (288 k-points, light settings) on 16 vCPUs (AMD EPYC), summing to 81 s.", "r²SCAN relaxation, 3 runs (spin-polarised): from 14 s (8 atoms, 400 k-points, 6 steps) to 28 s (16 atoms, 200 k-points, 7 steps) on 16 vCPUs (AMD EPYC), summing to 56 s.", "r²SCAN relaxation (8 atoms, 147 k-points, spin-polarised, 6 steps): 19 s on 4 vCPUs (AMD EPYC).", "r²SCAN single point with band energies (16 atoms, 420 k-points, bands at 190 k-points, spin-polarised): 49 s on 16 vCPUs (AMD EPYC).", "Together these used 60 vCPU-minutes."]}}